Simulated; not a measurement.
{"formula": "HfZr3O", "space_group": "Pm-3m", "property": "relaxed structure and formation energy", "method": {"name": "r²SCAN", "program": "dft", "known_error": "On compounds other than oxides and halides in our tests, it missed measured formation enthalpies by 0.06 eV per atom and volumes by 1.6% on average. Its competing phases and elements may have used one too. Put on one zero, their energies agreed within 0.13 meV per atom in nine of ten, but about one magnetic run in fifty ended in another state."}, "notes": ["A learned potential took the relaxation's first steps, and DFT finished it. No distortion of lower symmetry was looked for, except any that an order of spins or orbitals brings, so the crystal may be unstable against one.", "The values with spin–orbit coupling rest on a further run, with no atom moved. All the others leave it out.", "The hull is built from a list of measured and predicted phases of these elements, in the same method. Most of those were relaxed by a learned potential and then loosely by DFT, which in a few left the potential's cell as it was.", "In our tests the cohesive energies of 22 transition metals missed by 0.4 eV per atom on average, and a compound carries its elements' errors in proportion.", "The states at the Fermi level are averaged over about 0.1 eV.", "The formation energy is relative to hcp Hf, ω-Zr (lower in r²SCAN than its usual form) and O₂ molecules.", "Our list of phases has no other structure of this formula, so none was compared."], "values": {"formation_energy_eV_per_atom": -1.181, "energy_above_hull_meV_per_atom": 38, "cohesive_energy_eV_per_atom": 6.44, "band_gap_eV": 0.0, "states_at_fermi_level_per_eV_per_atom": 0.68, "unenhanced_sommerfeld_coefficient_mJ_per_K2_per_mol_of_atoms": 1.61, "density_g_per_cm3": 8.34, "volume_Å3_per_atom": 18.64, "magnetic_order": "none", "formation_energy_with_spin_orbit_eV_per_atom": -1.183, "band_gap_with_spin_orbit_eV": 0.0, "states_at_fermi_level_with_spin_orbit_per_eV_per_atom": 0.69, "dimensions_of_bonding": 3, "is_polar": false, "nearest_neighbours_Å": {"Zr–O": 2.27, "Hf–Zr": 3.21}, "neighbours": {"Hf": "12 Zr at 3.21 Å [cuboctahedron]", "Zr": "2 O at 2.27 Å (180° apart), 4 Hf at 3.21 Å and 8 Zr at 3.21 Å", "O": "6 Zr at 2.27 Å [OZr₆ octahedron]"}, "lowest_mixture_of_other_formulas": [{"formula": "Zr3O", "space_group": "R-3c", "share_of_atoms": 0.693, "formation_energy_eV_per_atom": -1.52, "structure_is_from": "the Materials Project"}, {"formula": "Hf6O", "space_group": "P-31c", "share_of_atoms": 0.187, "formation_energy_eV_per_atom": -0.865, "structure_is_by_analogy": true}, {"formula": "HfZr2", "space_group": "P6/mmm", "share_of_atoms": 0.12, "formation_energy_eV_per_atom": -0.03, "structure_is_from": "OQMD"}], "energy_above_that_mixture_meV_per_atom": 38}, "structure": {"cell": {"a": 4.534}, "sites": [["Hf", "1a", 0, 0, 0], ["Zr", "3c", 0, 0.5, 0.5], ["O", "1b", 0.5, 0.5, 0.5]], "relaxed_in": "r²SCAN", "before_relaxation": {"source": "a calculated one from the Alexandria database", "space_group": "Pm-3m", "cell": {"a": 4.554}, "sites": [["Hf", "1a", 0, 0, 0], ["Zr", "3c", 0, 0.5, 0.5], ["O", "1b", 0.5, 0.5, 0.5]]}}, "notes_on_the_results": {"notes": ["No lower state came from starting with parallel or opposed spins. The first, coarse run had moments, which died in the relaxation."]}, "run_times": {"relaxation_and_ground_state": ["The learned potential PET-MAD, first guess at the structure, which DFT may not use (5 atoms): 11 s on 4 vCPUs (AMD EPYC).", "r²SCAN single point, 15 runs: from 4 s (5 atoms, 432 k-points, light settings) to 19 s (10 atoms, 250 k-points, spin-polarised, light settings) on 4 vCPUs (AMD EPYC), summing to 2.2 min.", "r²SCAN relaxation, 2 runs (5 atoms, 500 k-points, spin-polarised, 4 steps): 7 to 14 s each on 4 vCPUs (AMD EPYC).", "r²SCAN single point with band energies (5 atoms, 500 k-points, bands at 91 k-points): 9 s on 4 vCPUs (AMD EPYC).", "r²SCAN single point with density of states (5 atoms, 256 k-points, 2,048-point k-mesh for the density of states): 4 s on 4 vCPUs (AMD EPYC).", "r²SCAN+SOC single point with density of states (5 atoms, 256 k-points, 2,048-point k-mesh for the density of states): 8 s on 16 vCPUs (AMD EPYC).", "Together these used 14 vCPU-minutes."]}}